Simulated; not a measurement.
{"formula": "C16H28N2O4", "space_group": "P-1", "property": "relaxed structure and formation energy", "method": {"name": "r²SCAN+rVV10", "program": "dft", "known_error": "On molecular and organic crystals with hydrogen in our tests, none with a Hubbard U, it put 14 formation energies 0.1 eV per atom below their measured enthalpies, and made volumes 5% too small, on average. Its competing phases and elements may have used any of our builds. Put on one zero, their energies agreed within 0.13 meV per atom in nine of ten, but about one magnetic run in fifty ended in another state."}, "notes": ["The hull is built from a list of measured and predicted phases of these elements, in the same method. Most of those were relaxed by a learned potential and then loosely by DFT, which in a few left the potential's cell as it was.", "The formation energy leaves out zero-point energy, which matters with so much hydrogen.", "The cohesive energy is relative to free atoms, and not to free molecules.", "An organic compound can lie far above the hull and still keep, since its bonds change only over high barriers.", "The groups are judged by their atoms' distances, and leave out bonds to metals.", "A label such as C1 counts that element's sites, in the structure's order.", "The formation energy is relative to graphite, H₂ molecules, O₂ molecules and N₂ molecules.", "Our list of phases has no other structure of this formula, so none was compared.", "In a crystal of molecules, the gap in r²SCAN+rVV10 was typically 35 to 45% narrower than by G₀W₀ in our tests."], "values": {"formation_energy_eV_per_atom": -0.241, "energy_above_hull_meV_per_atom": 166, "cohesive_energy_eV_per_atom": 4.44, "band_gap_eV": 3.62, "gap_is_direct": true, "least_direct_gap_eV": 3.62, "density_g_per_cm3": 1.3, "volume_Å3_per_atom": 8.0, "magnetic_order": "none", "covalent_groups_of_non_metals_per_formula_unit": {"C5H11NO": 2, "C6H6O2": 1}, "dimensions_of_bonding": 0, "is_polar": false, "nearest_neighbours_Å": {"H–O": 1.02, "C–H": 1.08, "C–O": 1.36, "C–N": 1.46}, "neighbours": {"C1": "3 H (2 at 1.09 and 1 at 1.10 Å) and 1 N at 1.46 Å", "C2 and C4": "2 H at 1.09 to 1.10 Å (108° apart), 1 N at 1.47 Å and 1 C at 1.51 Å (N–C–C 109 to 111°)", "C3 and C5": "2 H at 1.09 to 1.10 Å (109° apart), 1 O at 1.42 Å and 1 C at 1.51 Å (O–C–C 111 to 112°)", "C6 and C7": "1 H at 1.08 to 1.09 Å and 2 C at 1.39 to 1.40 Å (C–C–C 121°)", "C8": "1 O at 1.36 Å and 2 C at 1.40 Å", "H1, H2, H3, H4, H5, H6, H7, H8, H10, H11, H12, H13 and H14": "1 C at 1.08 to 1.10 Å", "H9": "1 O at 1.02 Å, facing 1 N at 1.69 Å (O–H···N 168°)", "O1": "2 C at 1.42 Å (111° apart)", "O2": "1 H at 1.02 Å and 1 C at 1.36 Å", "N": "3 C (1 at 1.46 and 2 at 1.47 Å)"}, "lowest_mixture_of_other_formulas": [{"formula": "CH4", "space_group": "I-43m", "share_of_atoms": 0.35, "formation_energy_eV_per_atom": -0.258, "structure_is_from": "the Materials Project"}, {"formula": "NH3·H2O", "space_group": "Pbca", "share_of_atoms": 0.28, "formation_energy_eV_per_atom": -0.675}, {"formula": "C", "share_of_atoms": 0.25}, {"formula": "H2O", "space_group": "R-3", "share_of_atoms": 0.12, "formation_energy_eV_per_atom": -1.067, "structure_is_from": "the Materials Project"}], "energy_above_that_mixture_meV_per_atom": 166}, "structure": {"cell": {"a": 6.816, "b": 7.242, "c": 9.404, "alpha": 105.78, "beta": 105.08, "gamma": 106.12}, "sites": [["C", "2i", 0.0197, 0.4028, 0.302], ["C", "2i", 0.0403, 0.9578, 0.7754], ["C", "2i", 0.0652, 0.8849, 0.2328], ["C", "2i", 0.2328, 0.2788, 0.4748], ["C", "2i", 0.3383, 0.1207, 0.4762], ["C", "2i", 0.4012, 0.5468, 0.1096], ["C", "2i", 0.4478, 0.6753, 0.0267], ["C", "2i", 0.4534, 0.3698, 0.084], ["H", "2i", 0.0475, 0.6116, 0.821], ["H", "2i", 0.0606, 0.271, 0.8207], ["H", "2i", 0.116, 0.6248, 0.654], ["H", "2i", 0.119, 0.9794, 0.8992], ["H", "2i", 0.1127, 0.2569, 0.5334], ["H", "2i", 0.1387, 0.5602, 0.3723], ["H", "2i", 0.1679, 0.9804, 0.723], ["H", "2i", 0.179, 0.895, 0.1685], ["H", "2i", 0.309, 0.2649, 0.2187], ["H", "2i", 0.3569, 0.4357, 0.5393], ["H", "2i", 0.323, 0.5838, 0.1944], ["H", "2i", 0.4143, 0.1326, 0.5972], ["H", "2i", 0.4114, 0.8149, 0.0485], ["H", "2i", 0.4653, 0.1466, 0.4237], ["O", "2i", 0.1799, 0.9154, 0.3925], ["O", "2i", 0.4119, 0.2391, 0.1614], ["N", "2i", 0.1247, 0.2537, 0.3098]], "relaxed_in": "r²SCAN+rVV10", "before_relaxation": {"source": "a measured one from the Crystallography Open Database", "space_group": "P-1", "cell": {"a": 6.961, "b": 7.315, "c": 9.659, "alpha": 106.18, "beta": 104.48, "gamma": 106.2}, "sites": [["C", "2i", 0.0212, 0.3965, 0.2982], ["C", "2i", 0.0336, 0.961, 0.7797], ["C", "2i", 0.0714, 0.8854, 0.2288], ["C", "2i", 0.2239, 0.2722, 0.4651], ["C", "2i", 0.3274, 0.1171, 0.4681], ["C", "2i", 0.406, 0.5495, 0.108], ["C", "2i", 0.4491, 0.6731, 0.0247], ["C", "2i", 0.4567, 0.3753, 0.0838], ["H", "2i", 0.037, 0.6164, 0.8091], ["H", "2i", 0.0384, 0.2553, 0.8266], ["H", "2i", 0.0952, 0.6318, 0.6615], ["H", "2i", 0.1006, 0.9813, 0.8889], ["H", "2i", 0.1134, 0.2507, 0.5129], ["H", "2i", 0.126, 0.5362, 0.3605], ["H", "2i", 0.1474, 0.9831, 0.7349], ["H", "2i", 0.1775, 0.9012, 0.1769], ["H", "2i", 0.332, 0.269, 0.212], ["H", "2i", 0.3328, 0.4127, 0.525], ["H", "2i", 0.3414, 0.5844, 0.1821], ["H", "2i", 0.3955, 0.1341, 0.5763], ["H", "2i", 0.4137, 0.7918, 0.0423], ["H", "2i", 0.4406, 0.1422, 0.423], ["O", "2i", 0.1752, 0.9125, 0.3838], ["O", "2i", 0.4186, 0.2478, 0.162], ["N", "2i", 0.1254, 0.2498, 0.305]]}}, "measured": ["Measured at 150 K: a = 6.961 Å, b = 7.315 Å, c = 9.659 Å, α = 106.18°, β = 104.48° and γ = 106.20° (Oswald et al., Acta Crystallographica B, 2005; COD 2100234). The relaxed volume is 5.7% smaller. In the measured cell, the relaxed fractional coordinates put every atom but H within 0.09 Å of its measured place, and every H within 0.22 Å. A measured place of H is often rough, above all where it was found with X-rays, which hardly see H and put it too near the atom that it is bonded to."], "notes_on_the_results": {"notes": ["DFT reaches this structure both by itself and after a learned potential has taken the relaxation's first steps. No distortion of lower symmetry was looked for, except any that an order of spins or orbitals brings, so the crystal may be unstable against one.", "Its volume ends 6% smaller than in the measured structure from which it began. The calculation leaves out thermal and zero-point expansion.", "The strongest bonds, judged by their lengths, form separate C₅H₁₁ON and C₆H₆O₂ groups, and the shortest contact between those is H–N at 1.69 Å. Between atoms other than H it is O–N at 2.69 Å.", "No moments survive from a start with parallel spins.", "The band gap is direct, at the zone-boundary point k = (0.5, 0, 0). The conduction bands are as low at the zone-boundary point k = (0.5, 0, −0.5), to within 0.01 eV. Here k is in the reciprocal axes of the conventional cell."]}, "run_times": {"relaxation_and_ground_state": ["The learned potential PET-MAD, first guess at the structure, which DFT may not use (50 atoms): 22 s on 4 vCPUs (Intel Xeon).", "r²SCAN+rVV10 single point, 2 runs (50 atoms, 36 k-points, spin-polarised): 11 to 16 s each on 16 vCPUs (AMD EPYC).", "r²SCAN+rVV10 relaxation, 4 runs (50 atoms): from 13 s (18 k-points, 10 steps) to 29 s (36 k-points, 14 steps) on 16 vCPUs (AMD EPYC), summing to 73 s.", "r²SCAN+rVV10 single point with band energies, 2 runs (50 atoms, 36 k-points): 8 s (bands at 14 k-points) and 18 s (bands at 104 k-points) on 16 vCPUs (AMD EPYC).", "Together these used 35 vCPU-minutes."]}}